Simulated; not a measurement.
{"fragment": "Ru(acac)2(CO)2", "formula": "RuC12H14O6", "covered_by": "acac*, 2 in the cell, or 1.2 a nm²", "abbreviations": {"acac": "acetylacetonate, C5H7O2"}, "face": "Ru(10-15)", "about": "Part of a network of reactions for the thermal atomic layer deposition of Ru on itself. The slab was cut from the crystal at rev-vdW-DF2's lattice (a = 2.711, c = 4.276 Å), and is 7.2 Å thick, with its lowest 50% of atoms held. It has narrow (0001) terraces, between steps of both close-packed sorts. In rev-vdW-DF2's tests of this slab with Cl, CO and an adatom, a finer k-mesh than the energies' moved an energy of adsorption by up to 0.01 eV (0.6%), a wider cell (where the site was the same) by 0.01 eV (0.6%), and more held layers by 0.13 eV (7.0%), where the percentages are of those energies' mean size.", "method": "Plane-wave PAW DFT in our DFT code. rev-vdW-DF2 made the structures and vibrations, from starts that learned potentials proposed, and r²SCAN+rVV10, optB88-vdW and RPBE are single points on those structures. optB88-vdW is close kin to rev-vdW-DF2, so their agreement shows little. RPBE has no dispersion, so it binds large fragments too weakly, to the slab and to each other. A star marks what is adsorbed. Energies are electronic, with no zero-point energy unless they say so. PET-MAD ran with D3 dispersion. The slab is Ru100, with its lowest 50 atoms held, in a cell of 1.69 nm² by 27.5 Å, with a dipole correction. Its k-mesh is 2×2 shifted for structures and 2×2 shifted for energies, which are extrapolated from a Gaussian smearing of 0.2 eV. Each energy had a search for lower electronic states. rev-vdW-DF2's also tested for a magnet, and the other methods have spin only where it found one. In a bond or a structure the slab's atoms are marked (s) and the layer's (l), and z is from the slab's highest atom under the layer alone. Atoms count as bonded within 1.22 times the sum of their covalent radii plus 0.1 Å, and hollows of different stacking aren't told apart. Wavenumbers are with the slab held still, so by the reduced mass the stretch of a bond to one of its atoms is too low, by up to about half where that atom is much the lighter. The layer is held still too, so the stretch of a heavy atom's bond to one of its light atoms can be several times too low. The layer's copies are spectators, and whatever the equation names is added to them. Every structure has that same count, which stay whole on the slab but are arranged anew, and its energy is taken against the layer alone, as its own search arranged it, which needn't be the lowest way. What is added can squeeze the spectators into the rest of a small cell, which can cost more than on a wide face at this coverage. Only a metal atom that is added, bare or in a complex, may bond to spectators, and not if one of its ligands is their like. Any other bond to one counts as another species, and so as another step. Whether such a layer would form, or last at a process's temperature, isn't tested here.", "the_layer_alone_in_rev-vdW-DF2": {"copies_by_their_bonds": {"O to 2 Ru (×2)": 1, "C to 1 Ru (×2); O to 1 Ru (×2)": 1}}, "known_errors": ["Against 9 binding energies of H, O and small molecules on Ru, Rh and Ir, derived from measurements, the mean absolute error was 0.33 eV (29% of the mean size) in rev-vdW-DF2, 0.49 (43%) in r²SCAN+rVV10, 0.33 (29%) in optB88-vdW and 0.29 (25%) in RPBE. In rev-vdW-DF2, all of them were too strong. RPBE's error is mostly that of NH₃ and two alkanes, which it binds too weakly or not at all. In rev-vdW-DF2, 7 differences between them of over 0.2 eV (0.61 on average) were 25% off, and 100% had the right sign. So rev-vdW-DF2 missed our pass mark (0.2 eV and 25%, with differences under 50% off and 85% right in sign). Trends between faces are barely tested. No measured case had a halogen, a precursor or a large ligand, or was on Mo or a compound.", "In all 26 whole reactions that were checked against tabulated enthalpies (of metal halides, carbonyls and RuO₄), all four methods put the way from the gaseous precursor to the film too far uphill, by a mean 1.6 to 1.9 eV a molecule (47% to 57% of the mean size). Their spread doesn't show this error, and how it's shared among the steps is unknown.", "That check is of clean faces. Among spectators only two values were checked, water's binding among O on Ru and CO's barrier to burning among O on Rh (with 0.44 of a layer, against the measured 0.5), and the mean absolute error was 0.18 eV (20% of the mean size) in rev-vdW-DF2, 0.33 (37%) in r²SCAN+rVV10, 0.18 (21%) in optB88-vdW and 0.27 (30%) in RPBE. These are too few for a pass.", "A lower arrangement may exist. A fragment that is no step's reactant has seldom had such a start.", "Of 161 random states and tops on covered faces, a search twice as long from another seed found one lower by over 0.1 eV for 29 (18%), by 1.12 eV at most, and only a higher one for 25. It found one for 1 of the 2 that had none.", "In 14 random cases with no spin in the narrower cells, VASP's r²SCAN+rVV10 gave the saddles' heights over their two ends within 0.008 eV of this program's on average (1.0% of their mean size), and 0.04 eV at worst."], "search": "The learned potential PET-MAD relaxed 56 starts, and then 72 changes to the lowest. The starts brought the free molecule down onto the layer or into a hole in it, or took its poses from the clean face, so a lower form may lie behind a barrier. One more had DFT's state on the clean face, held while the spectators settled. Another learned potential relaxed the lowest again. DFT relaxed 6 of the proposed structures. The given state is from one that was taken from the path of a step.", "reaction": "Ru(acac)2(CO)2(g) → Ru(acac)2(CO)2*", "its_energy_eV": {"covered": {"rev-vdW-DF2": -2.98, "r²SCAN+rVV10": -3.86, "optB88-vdW": -3.0, "RPBE": 1.72, "range": "5.58 eV, 193% of their mean size (0.88 eV without RPBE)", "signs": "differ, but only by RPBE's"}, "clean": {"rev-vdW-DF2": -3.62, "r²SCAN+rVV10": -4.27, "optB88-vdW": -3.53, "RPBE": -0.35}}, "rise_from_the_clean_face_eV": {"rev-vdW-DF2": 0.63, "r²SCAN+rVV10": 0.41, "optB88-vdW": 0.53, "RPBE": 2.07, "range": "1.66 eV, 182% of their mean size (0.22 eV without RPBE)", "signs": "agree"}, "entrance": "PET-MAD pressed the molecule through the layer onto the slab and lifted it off in several ways, and DFT relaxed only the highest point of the lowest one or two, with the height of its centre held and springs that keep its bonds from stretching far, which can raise it. A point whose layer then moved by over 0.8 Å is passed over, so the easiest way in may be lower. It lay 4.7 Å from the slab, and at -0.30 eV against the free molecule in rev-vdW-DF2. So no clear barrier over the gas was seen, but the potential may hide one further in. The layer moved by up to 0.5 Å in that relaxation, so a point further in may lie higher.", "in_rev-vdW-DF2": {"bonded": "Ru to 1 Ru; C to 1 Ru (×4); O to 1 Ru (×4); C to 2 Ru", "bonded_on_the_clean_face": "Ru to 2 Ru; C to 1 Ru (×3); O to 1 Ru (×3); C to 3 Ru", "bonds_to_the_slab_Å": {"Ru1–Ru(s)": [3.1], "C6–Ru(s)": [2.42], "O7–Ru(s)": [2.11], "C8–Ru(s)": [2.21], "O15–Ru(s)": [2.09], "C22–Ru(s)": [2.2], "C24–Ru(s)": [2.13], "O29–Ru(s)": [2.11], "C30–Ru(s)": [2.02, 2.5], "O31–Ru(s)": [2.1]}, "own_bonds_Å": {"C2–C6": 1.5, "Ru1–O7": 2.25, "C6–O7": 1.36, "C6–C8": 1.43, "C8–C10": 1.43, "C10–C11": 1.51, "Ru1–O15": 2.25, "C10–O15": 1.33, "C16–C20": 1.52, "Ru1–O21": 2.36, "C20–O21": 1.25, "C20–C22": 1.46, "C22–C24": 1.49, "C24–C25": 1.51, "Ru1–O29": 2.13, "C24–O29": 1.37, "Ru1–C30": 1.93, "C30–O31": 1.27, "Ru1–C32": 1.82, "C32–O33": 1.16}, "bader_charge_e": -1.47, "bader_charges_e": {"Ru1": 1.11, "C2": 0.03, "C6": 0.48, "O7": -1.04, "C8": -0.13, "C10": 0.58, "C11": 0.0, "O15": -1.1, "C16": 0.0, "C20": 0.85, "O21": -1.12, "C22": -0.18, "C24": 0.45, "C25": 0.01, "O29": -1.01, "C30": 0.47, "O31": -1.1, "C32": 0.95, "O33": -1.11}, "work_function_eV": {"the_layer_alone": 4.25, "with_it": 4.18}, "wavenumbers_cm-1": "53 68 69 80 88 91 98 116 128 135 142 147 159 171 183 191 192 196 216 218 224 229 251 266 273 298 344 354 365 370 390 406 422 444 452 471 484 495 510 526 530 542 567 614 618 661 670 798 822 849 852 857 921 938 950 972 976 997 998 1007 1016 1104 1106 1166 1200 1223 1269 1282 1297 1308 1317 1342 1345 1361 1369 1390 1408 1413 1422 1424 1429 1434 1456 1525 1943 2854 2888 2913 2928 2946 2972 2990 2991 3009 3030 3046 3055 3058 3080", "to_the_nearest_spectators_Å": ["H14–H(l) 2.13", "H28–O(l) 2.14"], "structure_Å": "Ru1 0.00 0.00 1.99; C2 -2.45 -3.67 2.72; H3 -2.45 -3.27 3.75; H4 -3.44 -3.52 2.28; H5 -2.25 -4.75 2.75; C6 -1.39 -2.95 1.93; O7 -1.56 -1.61 1.81; C8 -0.11 -3.56 1.82; H9 0.03 -4.52 2.31; C10 1.09 -2.91 1.37; C11 2.40 -3.48 1.86; H12 2.39 -3.49 2.96; H13 3.24 -2.86 1.51; H14 2.56 -4.51 1.51; O15 1.09 -1.65 0.92; C16 4.11 -1.30 3.74; H17 4.95 -1.53 3.07; H18 3.72 -2.22 4.19; H19 4.49 -0.65 4.55; C20 3.03 -0.54 2.99; O21 1.83 -0.81 3.25; C22 3.48 0.50 2.08; H23 4.52 0.76 2.28; C24 2.66 1.74 2.02; C25 3.06 2.85 2.96; H26 2.93 2.50 4.00; H27 4.13 3.10 2.81; H28 2.45 3.75 2.82; O29 1.32 1.65 1.74; C30 -1.47 0.85 1.07; O31 -2.60 1.20 1.54; C32 -0.66 0.80 3.49; O33 -1.08 1.29 4.45; Ru(s) -0.99 0.63 -0.88; Ru(s) -0.90 -4.01 -0.19; Ru(s) -2.22 -1.69 -0.19; Ru(s) 0.35 -1.81 -1.03; Ru(s) 3.59 -0.11 -0.03; Ru(s) 2.31 2.32 0.00; Ru(s) -3.59 0.75 -0.26; H(l) 2.21 -6.30 2.62; O(l) 1.04 5.03 1.85"}, "notes": ["Ru(acac)2(CO)2* is bound differently on the clean face (Ru to 2 Ru; C to 1 Ru (×3); O to 1 Ru (×3); C to 3 Ru), so the two faces' values are of unlike states."], "doubts": ["Some of these results are doubtful; see the notes after them."], "notes_on_the_results": {"doubts": ["In rev-vdW-DF2 1 of 5 starts of Ru(acac)2(CO)2* on the clean face didn't stay as they were. The lowest of those became Ru(acac)2(CO)* + CO*, 0.40 eV below the given state, which may be short-lived."]}, "run_times": ["a search for a fragment's layers with the learned potential PET-MAD (240 atoms): 7,437 s on 16 vCPUs (AMD EPYC).", "anneals by molecular dynamics, and relaxations with a learned potential, and not DFT (128 atoms): 125 s on one shared H100.", "relaxations with a learned potential, and not DFT, 2 runs (128 to 161 atoms): 2 to 3 s each on one shared H100.", "rev-vdW-DF2 relaxation of a slab in our DFT code, 10 runs (128 to 161 atoms): 272 to 5,161 s each on 16 vCPUs (AMD EPYC, Intel Xeon).", "rev-vdW-DF2 single point on a slab in our DFT code, with a search for lower electronic states, 7 runs (128 to 161 atoms): 76 to 2,286 s each on 16 vCPUs (AMD EPYC, Intel Xeon).", "a search for a fragment's poses with the learned potential PET-MAD (133 atoms): 3,093 s on 16 vCPUs (AMD EPYC).", "a search for a fragment's poses among spectators with the learned potential PET-MAD (161 atoms): 3,053 s on 16 vCPUs (AMD EPYC).", "a search for spectators' places around a held fragment with the learned potential PET-MAD (161 atoms): 316 s on 16 vCPUs (AMD EPYC).", "r²SCAN+rVV10 single point on a slab in our DFT code, with a search for lower electronic states, 4 runs (128 to 161 atoms): 385 to 941 s each on 16 vCPUs (AMD EPYC, Intel Xeon).", "optB88-vdW single point on a slab in our DFT code, with a search for lower electronic states, 4 runs (128 to 161 atoms): 91 to 240 s each on 16 vCPUs (AMD EPYC, Intel Xeon).", "RPBE single point on a slab in our DFT code, with a search for lower electronic states, 4 runs (128 to 161 atoms): 73 to 177 s each on 16 vCPUs (AMD EPYC, Intel Xeon).", "rev-vdW-DF2 force constants of an adsorbate by finite differences in our DFT code, 6 runs (161 atoms): 1,307 to 4,410 s each on 16 vCPUs (AMD EPYC, Intel Xeon).", "rev-vdW-DF2 relaxation with a molecule's height held in our DFT code, with the learned potential PET-MAD choosing the steps, 2 runs (161 atoms): 941 to 2,341 s each on 16 vCPUs (AMD EPYC, Intel Xeon)."]}